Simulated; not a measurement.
{"formula": "Si3N4", "space_group": "P31c", "property": "point defect", "of": {"defect": "Ga on Si's site", "site": ["Si", "6c", 0.0863, 0.8329, 0.2921]}, "method": {"name": "r²SCAN supercell at one k-point, searched from several starting structures in PBEsol, corrected for its size, and set against HSE06's band edges, with the energies of the states that are stable or nearly so from a larger supercell of 168 atoms", "program": "VASP 6.6.1, with our DFT code for the band edges and the permittivity, and pydefect 0.10.1 for the correction", "known_error": "Twenty-four acceptors' levels were 0.26 eV from measured ones on average, and mostly too deep, and localised holes were up to 0.8 eV too deep; formation energies were 0.5 eV off for Schottky and Frenkel pairs, nearly all in halides, and a like calculation of neutral oxygen vacancies was 0.8 eV off; those tests had no larger supercell, with which 21 acceptors' error fell from 0.22 to 0.16 eV."}, "notes": ["The remaining notes are on the crystal's structure and ground state.", "The gap in r²SCAN is typically 20 to 30% too narrow, by our tests."], "caution": "Some of these results are doubtful; see the notes after them.", "values": {"host_band_gap_eV": 6.13, "stable_charges": [0, -1], "further_charges_may_be_stable": true, "transition_levels": [{"charges": "0/-1", "above_valence_band_eV": 1.14, "below_conduction_band_eV": 4.99, "kind": "hole localised at the defect"}], "formation_energy_with_fermi_level_at_valence_band_top_eV": {"+1": 2.89, "0": 2.38, "-1": 3.52}, "formation_energy_with_fermi_level_in_mid_gap_eV": 0.45, "growth_for_these_energies": {"favours_the_defect": "most", "chemical_potentials_from_elements_at_0_K_eV": {"Ga": -0.28, "Si": -1.61}, "in_equilibrium_with": ["N₂ gas at 1000 K and 1 bar", "solid GaN from the Materials Project"]}, "unpaired_electrons": {"0": 1, "-1": 0}, "capture_of_a_carrier": {"charge_before": 0, "captures": "electron", "zero_phonon_line_eV": 4.99, "relaxation_energy_eV": 0.75, "mean_phonon_energy_meV": 89, "huang_rhys_factor": 8.4, "classical_barrier_to_nonradiative_capture_eV": 6.02, "emission_peak_if_radiative_eV": 4.24, "emission_width_at_300_K_eV": 0.63}}, "structure": {"cell": {"a": 7.752, "c": 5.62}, "sites": [["Si", "6c", 0.082, 0.5125, 0], ["Si", "6c", 0.0863, 0.8329, 0.2921], ["N", "2a", 0, 0, 0.2927], ["N", "2b", "1/3", "2/3", 0.9444], ["N", "6c", 0.0034, 0.6852, 0.0386], ["N", "6c", 0.0455, 0.3902, 0.2727]], "relaxed_in": "r²SCAN", "starting_structure": "a calculated one from the Materials Project"}, "ground_state": {"method": "r²SCAN", "program": "our DFT code", "energy_above_hull_meV_per_atom": 0, "magnetic_order": "none"}, "notes_on_the_results": {"notes": ["Charges from +1 to −1 were calculated, in a supercell of 84 atoms whose images lie 9.6 Å apart. There, at one mean-value k-point, away from Γ, VASP relaxed 35 defect structures with PBEsol, and then, with r²SCAN, the best at each charge that the defect held. A relaxation stops, often at its first step in the second functional, once it is predicted to gain under 4 meV more in the first or 8 meV in the second, and that gain is counted. One that runs out of steps may have up to 50 meV left. The size correction (after Kumagai and Oba) uses a static permittivity of 7.6 to 7.8 by axis. Each of two sites of Si had its own search through the charges. The numbers here are for the site Si2, on which the defect costs least in r²SCAN, to within 0.05 eV, at a charge of 0.", "Aligned by the mean electrostatic potential, HSE06's valence-band top lies 0.70 eV below r²SCAN's, and its conduction-band bottom 0.10 eV above r²SCAN's, whose gap is 5.33 eV with the supercell's settings. Unless it is said below, a deep level stays put while those edges move, so its depth changes by that edge's shift.", "With r²SCAN, VASP also relaxed the states that are stable or nearly so in a larger supercell, of 168 atoms whose images lie 13.4 Å apart, and corrected them likewise. That changed their energies by −0.01 eV at 0, 0.00 eV at 0 with the hole trapped and 0.00 eV at −1. The results include those changes, while the structures, the relaxation that follows a capture and any other state's energy are the first cell's. Counting from the valence-band top, the first cell alone gave (0/−1) at 1.14 eV.", "At the level (0/−1) the hole is localised on a single N (one with 1 Ga and 2 Si neighbours). Its energy is taken from the orbital that it empties, in the distorted cell with that orbital filled, since r²SCAN would spread it out, and moves with the valence-band top from r²SCAN to HSE06. It isn't known whether the defect can turn positive, since no starting structure put a second hole into the first one's distortion.", "At a charge of −1, it has 4 N at 1.85 to 1.88 Å, where Si had 4 N at 1.73 Å. At a charge of 0 the defect has the localised hole. 56% of its orbital is on one N, with 28% in all on two more N nearby. The first N's 2 bonds to Si, of 1.68 Å, lengthen by 0.07 Å, and its bond to Ga, of 1.86 Å, lengthens by 0.06 Å. Farther out, two N at 2.81 Å move most, by 0.11 Å inwards.", "At a charge of 0 the defect can capture an electron from the conduction-band bottom, which frees 4.99 eV. The atoms then move, by 1.1 amu^½ Å in mass-weighted distance, and give 0.75 eV to phonons, so the emission peaks at 4.24 eV. Of that relaxation, 0.23 eV is the correction for the cell's size, mostly for the ions' polarisation beyond it. The motion and its forces are only those within the cell. By the forces that set off that motion, the phonons' mean energy is 89 meV, and so the Huang–Rhys factor is 8.4. That makes the band 0.61 eV wide at half its height in the cold, and 0.63 eV at 300 K. The two states' parabolas cross 6.0 eV up, which is the classical barrier to capture without light. Any error in HSE06's gap passes into these energies. Stiff modes rule the phonons' mean energy, so the Huang–Rhys factor is a lower bound. The electron is taken from its band's edge, though by this method it first traps itself in this crystal, by 0.36 eV, which would lower the zero-phonon line by as much. In our tests in GaN, this method's emission peaks were 0.15 to 0.9 eV too low.", "The levels on the other site are only for information, and are from r²SCAN's energies in the first supercell, counted from HSE06's valence-band top. On Si1 it costs 0.02 eV more in mid-gap, and has (0/−1) at 1.01 eV.", "By this method a hole also traps itself in the perfect crystal, by perhaps 0.29 eV, so no more than the rest of its depth binds it to the defect.", "N₂ is taken as no richer than at 1000 K and 1 bar, and all else is at 0 K. With the Fermi level less than 2.61 eV below the conduction-band bottom its energy is below zero, so it would form until it had pushed the Fermi level back.", "At a charge of +1, where it isn't stable, the last carriers may be the band's own, which only so small a cell holds near the defect. No charge more negative than −1 was calculated, so any level at which this Ga takes electrons into its own s shell is missing. Only the nearest neighbours are listed, so longer bonds may be left out. An element's sites are numbered in the order in which the structure lists them. HSE06 often makes so wide a gap too narrow, by a few tenths of an eV or, in the widest, by over 2 eV, so levels may lie further from one edge or both than is given, and one just inside the true gap may be missed. The edges' error also passes into the formation energies of charged states, and of those with a shallow or localised carrier.", "Another form of this crystal is 3 meV per atom lower, so this one may be unstable to a distortion that this supercell can't hold.", "The functionals r²SCAN, HSE06 and DD-RSH-CAM agree that this defect can turn negative (an acceptor level), but not on whether it can also turn positive (a donor level): in r²SCAN and HSE06 it is stable at a charge of 0 and −1; in DD-RSH-CAM at +1, 0 and −1. A level counts here however deep it is, and needn't dope the crystal. Further charges may be stable in each. The one level that can be compared is (0/−1): r²SCAN, HSE06 and DD-RSH-CAM put it 19%, 13% and 21% of the way up their gaps, and differ by 8% of the gap. These results aren't independent: each hybrid starts from r²SCAN's structures and spins and tries no other charge, and r²SCAN takes HSE06's band edges.", "Across a series of dopants on Si's site in this crystal, r²SCAN, HSE06 and DD-RSH-CAM mostly agree on the trend of the levels that all three give as values. Among 11 dopants, 38 pairs of those levels have the same charges and lie at least 5% of the gap apart in some functional, and all three put 37 of these pairs in the same order. That leaves out any level that one of them doesn't settle, on which they may agree less. On whether a dopant can turn positive, negative, both or neither anywhere in the gap, they agree for 6 of the 7 whose stable charges all three give."]}, "run_times": {"this_property": ["Our DFT code, r²SCAN single point (28 atoms, 36 k-points): 8 s on 4 vCPUs (AMD EPYC).", "Our DFT code, HSE06 single point with band energies (28 atoms, 24 k-points, bands at 1 k-point): 51 s on 16 vCPUs (AMD EPYC).", "Our DFT code, r²SCAN single point with band energies (28 atoms, 80 k-points, bands at 4 k-points): 10 s on 4 vCPUs (AMD EPYC).", "Our DFT code, r²SCAN DFPT Γ-point phonons, permittivity and Born charges with their ground state (28 atoms, 36 k-points, further k-points of its own for the field's response): 52 s on 16 vCPUs (AMD EPYC).", "pydefect, finite-size charge corrections, 45 runs: 2 to 6 s each on 4 vCPUs (AMD EPYC), summing to 2.2 min.", "Its runs, timed or not, include those on the perfect crystal, and any on an element, but not those behind its hull of competing phases."]}}